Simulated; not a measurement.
{"formula": "TaB2", "space_group": "P6/mmm", "property": "relaxed structure and ground state", "method": {"name": "MS2", "program": "VASP 6.6.1", "in_general": "The crystal is relaxed with density functional theory in VASP, a plane-wave PAW code, using MS2, a meta-GGA functional, with spin. DFT starts from a learned potential's guess (PET-MAD or PET-OMat) where that lies near the starting structure, and from the starting structure too where the guess goes far. A few collinear magnetic orders are tried wherever a moment survives, and the relaxation keeps the starting symmetry unless such an order lowers it. All this is at 0 K, for perfectly ordered crystals, without zero-point energy, spin–orbit coupling, a Hubbard U or long-range dispersion forces. VASP gives the energies, forces and stresses, and our own optimiser moves the atoms and the cell, with the stress corrected for the finite cutoff. In our tests, runs on one structure settled in states up to 0.17 eV per atom apart, and volumes were up to 8% too small."}, "values": {"volume_Å3_per_atom": 9.04, "density_g_per_cm3": 12.41, "formation_energy_eV_per_atom": -0.608, "band_gap_eV": 0.0, "magnetic_order": "none"}, "structure": {"cell": {"a": 3.059, "c": 3.346}, "sites": [["Ta", "1a", 0, 0, 0], ["B", "2d", "1/3", "2/3", 0.5]], "relaxed_in": "MS2", "starting_structure": "a measured one from the Crystallography Open Database", "before_relaxation": {"space_group": "P6/mmm", "cell": {"a": 3.098, "c": 3.24}, "sites": [["Ta", "1a", 0, 0, 0], ["B", "2d", "1/3", "2/3", 0.5]]}}, "measured": ["Measured at an unlisted temperature: a = 3.098 Å and c = 3.240 Å (Rieger et al., Monatshefte für Chemie - Chemical Monthly, 1965; COD 1510838). The relaxed volume is 0.7% larger."], "notes_on_the_results": {"notes": ["Relaxed TaB₂: space group P6/mmm, 3 atoms in the primitive cell, 9.04 Å³ per atom, 12.41 g/cm³", "Neighbours: Ta has 12 B at 2.43 Å and 8 Ta (6 at 3.06 and 2 at 3.35 Å). B has 3 B at 1.77 Å and 6 Ta at 2.43 Å.", "Formation energy: −0.608 eV per atom, from bcc Ta (space group Im-3m) and α-rhombohedral B (space group R-3m).", "Magnetism: no moments. No lower state came from starting with parallel spins.", "Band gap (MS2): none, so it is a metal. The density of states at the Fermi level, averaged over about 0.1 eV, is 0.32 per eV per atom."]}, "run_times": {"this_calculation": ["VASP, MS2 single point, 3 runs (3 atoms, light settings): from 12 s (10×10×10 k-mesh) to 37 s (10×10×10 k-mesh, spin-polarised) on 4 vCPUs, summing to 69 s.", "The learned potential PET-OMat, finite-difference Hessian to precondition DFT's relaxation, 2 runs (3 atoms): 10 to 13 s each on 4 vCPUs (AMD EPYC).", "VASP, MS2 relaxation, 2 runs (3 atoms): 68 s (900 k-points, 4 steps) and 2.1 min (4,624 k-points, 3 steps) on 4 vCPUs (AMD EPYC).", "VASP, MS2 single point with band energies (3 atoms, 2,028 k-points, bands at 317 k-points): 64 s on 4 vCPUs (AMD EPYC).", "Together these used 24 vCPU-minutes."]}}